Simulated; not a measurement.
{"formula": "MnV2Te6", "space_group": "C2/m", "property": "plasma frequency and Fermi velocity", "method": {"name": "r²SCAN+rVV10", "program": "The DFT code and BoltzTraP2 26.3.1", "known_error": "In our tests on 28 metals, its plasma frequencies missed the measured ones by 13% in the median and were mostly too high, most of all in the magnets Fe and FeSn, at 1.7 and 2.6 times the measured."}, "notes": ["BoltzTraP2 interpolated the bands from 2522 irreducible k-points. The sums over the Fermi surface are at 300 K, without spin–orbit coupling. The plasma frequency is Drude's, unscreened. All electrons are taken to have one mean free path λ, which isn't calculated. Correlations that make electrons heavier are left out.", "These are the figures of the magnetic order that is given, and can change much with that order.", "The remaining notes are on the crystal's structure and ground state.", "r²SCAN+rVV10 can give a metal moments that are too large, or that the real one lacks, and can choose the wrong order."], "caution": "The crystal's structure or ground state is in some doubt; see the notes after the results.", "values": {"plasma_frequency_eV": 1.96, "rms_fermi_velocity_1e5_m_per_s": 2.92, "resistivity_times_mean_free_path_1e-16_ohm_m2": 46.0, "lowest_plasma_frequency_eV": 1.39, "highest_plasma_frequency_eV": 2.47, "resistivity_times_mean_free_path_along_best_axis_1e-16_ohm_m2": 27.6, "resistivity_times_mean_free_path_along_worst_axis_1e-16_ohm_m2": 99.8}, "structure": {"cell": {"a": 14.327, "b": 3.721, "c": 9.123, "beta": 104.57}, "sites": [["Mn", "2a", 0, 0, 0], ["V", "4i", 0.3194, 0, 0.6425], ["Te", "4i", 0.0363, 0, 0.3053], ["Te", "4i", 0.317, 0, 0.3495], ["Te", "4i", 0.3614, 0, 0.9569]], "relaxed_in": "r²SCAN+rVV10", "starting_structure": "a calculated one from the Open Quantum Materials Database"}, "ground_state": {"method": "r²SCAN+rVV10", "program": "dft", "energy_above_hull_meV_per_atom": 53, "magnetic_order": "antiferromagnetic", "kind_of_order_is_decided_in_this_method": false}, "notes_on_the_results": {"notes": ["The plasma frequency is 2.47 eV along b, 1.87 at 3° from the normal to the ab plane and 1.39 at 3° from a, with a root mean square of 1.96. On their own k-mesh, these sums have 0.45 states per eV and atom at the Fermi level.", "The resistivity times λ is 27.6 × 10⁻¹⁶ Ω m² along b, 52.9 at 3° from the normal to the ab plane and 99.8 at 3° from a, with a harmonic mean of 46.0.", "The remaining notes are on the crystal's structure and ground state.", "The crystal's relaxation moved far from the starting structure.", "The magnetic order is undecided, since the lowest states are too close to rank with confidence."]}, "run_times": {"this_property": ["r²SCAN+rVV10 single point with band energies, 15 runs (18 atoms, 216 k-points, spin-polarised): from 84 s (bands at 119 k-points) to 3.4 min (bands at 320 k-points) on 16 vCPUs (AMD EPYC), summing to 35 min.", "BoltzTraP2, band interpolation and Boltzmann transport, 5 runs (18 atoms, 18 bands): from 3 s (64 irreducible k-points) to 41 s (2,522 irreducible k-points) on 4 vCPUs (AMD EPYC), summing to 56 s.", "Together these used 9.4 vCPU-hours."]}}